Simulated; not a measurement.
{"formula": "Ag4SiP8", "space_group": "I4_1/a", "property": "relaxed structure and formation energy", "method": {"name": "r²SCAN", "program": "dft", "known_error": "On compounds other than oxides and halides in our tests, it missed measured formation enthalpies by 0.06 eV per atom and volumes by 1.6% on average. Its competing phases and elements may have used one too. Put on one zero, their energies agreed within 0.13 meV per atom in nine of ten, but about one magnetic run in fifty ended in another state."}, "notes": ["A learned potential took the relaxation's first steps, and DFT finished it. No distortion of lower symmetry was looked for, except any that an order of spins or orbitals brings, so the crystal may be unstable against one.", "The hull is built from a list of measured and predicted phases of these elements, in the same method. Most of those were relaxed by a learned potential and then loosely by DFT, which in a few left the potential's cell as it was.", "In our tests the cohesive energies of 22 transition metals missed by 0.4 eV per atom on average, and a compound carries its elements' errors in proportion.", "A label such as P1 counts that element's sites, in the structure's order.", "The formation energy is relative to fcc Ag, diamond Si and black P (measured enthalpies usually start from red P or else from white P, which lies higher).", "Our list of phases has no other structure of this formula, so none was compared.", "The gap in r²SCAN is typically 20 to 30% too narrow, by our tests."], "values": {"formation_energy_eV_per_atom": -0.073, "energy_above_hull_meV_per_atom": 7, "cohesive_energy_eV_per_atom": 3.4, "band_gap_eV": 1.24, "gap_is_direct": false, "least_direct_gap_eV": 1.46, "density_g_per_cm3": 4.77, "volume_Å3_per_atom": 18.95, "magnetic_order": "none", "dimensions_of_bonding": 3, "is_polar": false, "nearest_neighbours_Å": {"P–P": 2.18, "Si–P": 2.26, "Ag–P": 2.49}, "neighbours": {"Ag": "4 P at 2.49 to 2.77 Å and 1 Ag at 2.86 Å [AgP₄ tetrahedron, uneven bonds, angles 91 to 118°; 1 more P at 3.32 Å]", "Si": "4 P at 2.26 Å [SiP₄ tetrahedron]", "P1": "1 P at 2.18 Å, 1 Si at 2.26 Å and 3 Ag (1 at 2.51, 1 at 2.52 and 1 at 2.77 Å)", "P2": "3 P (1 at 2.18 and 2 at 2.24 Å) and 1 Ag at 2.49 Å"}, "shortest_distances_of_other_pairs_Å": {"Ag–Si": 3.58}, "lowest_mixture_of_other_formulas": [{"formula": "Ag3P11", "space_group": "Cm", "share_of_atoms": 0.587, "formation_energy_eV_per_atom": -0.06, "structure_is_from": "the Materials Project"}, {"formula": "Ag2SiP2", "space_group": "I-42d", "share_of_atoms": 0.385, "formation_energy_eV_per_atom": -0.116, "structure_is_from": "the Materials Project"}, {"formula": "Ag", "share_of_atoms": 0.028}], "energy_above_that_mixture_meV_per_atom": 7}, "structure": {"origin_choice": 2, "cell": {"a": 12.703, "c": 6.106}, "sites": [["Ag", "16f", 0.0182, 0.057, 0.6987], ["Si", "4a", 0, 0.25, 0.125], ["P", "16f", 0.084, 0.1347, 0.3469], ["P", "16f", 0.1624, 0.4732, 0.0861]], "relaxed_in": "r²SCAN", "before_relaxation": {"source": "a guess, made by putting other elements into another crystal's structure, and relaxing or resizing it with learned potentials", "space_group": "I4_1/a", "origin_choice": 2, "cell": {"a": 12.744, "c": 6.085}, "sites": [["Ag", "16f", 0.0205, 0.0588, 0.697], ["Si", "4a", 0, 0.25, 0.125], ["P", "16f", 0.0851, 0.1363, 0.3476], ["P", "16f", 0.1621, 0.4737, 0.0863]]}}, "notes_on_the_results": {"notes": ["Through its 4 P, Ag shares an edge with 1 Ag, and corners with 4 Ag (Ag–P–Ag 91 to 154°) and 3 Si. Through its 4 P, Si shares corners with 12 Ag.", "The relaxed crystal is itself among the listed phases, one built by analogy with a form of Cu₄SiP₈.", "No moments survive from a start with parallel spins.", "The band gap is indirect, from a point near k = (0.14, 0.7, 0.21) to a point near k = (0, 0, 0.4). The least direct gap lies at a point near k = (0.01, 0.1, 0.39). Here k is in the reciprocal axes of the conventional cell."]}, "run_times": {"relaxation_and_ground_state": ["The learned potential PET-MAD, first guess at the structure, which DFT may not use (26 atoms): 12 s on 4 vCPUs (AMD EPYC).", "r²SCAN single point (26 atoms, 24 k-points, spin-polarised): 23 s on 4 vCPUs (AMD EPYC).", "r²SCAN single point (26 atoms, 81 k-points): 8 s on 16 vCPUs (AMD EPYC).", "r²SCAN relaxation (26 atoms, 24 k-points, 6 steps): 12 s on 16 vCPUs (AMD EPYC).", "r²SCAN single point with band energies, 4 runs (26 atoms, 24 k-points): from 11 s (bands at 40 k-points) to 14 s (bands at 42 k-points) on 16 vCPUs (AMD EPYC), summing to 51 s.", "Together these used 21 vCPU-minutes."]}}